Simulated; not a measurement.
{"formula": "Cs2PbPoSe", "space_group": "P2_1/m", "property": "Bader charges", "method": {"name": "r²SCAN+rVV10, with Bader's analysis of the density", "program": "our DFT code", "known_error": "In our tests on over 100 crystals, our DFT code's and VASP's mean charges of an element differed by 0.01 e in the median, and by about 0.3 e at most, in perchlorates, where our DFT code's match a calculation with all the electrons."}, "notes": ["A Bader charge is not an oxidation state: in a salt it's usually smaller, and in an alloy it also counts how the atoms share the space.", "Our own script averages the atoms' charges, and gives any maximum of the density on a bond between two like atoms of a non-metal or metalloid to those atoms.", "The values leave out spin–orbit coupling.", "The remaining notes are on the crystal's structure and ground state.", "Nearly all the compounds of Po from which the hull is built are copies of like elements' compounds, so a missing competing phase is likelier than usual.", "The ground state's two gaps alone don't show whether spin–orbit coupling has inverted the bands.", "Without spin–orbit coupling, the gap in r²SCAN+rVV10 of a compound of Pb, Bi or Po can be far wider than the real one, as it is in PbTe and Bi₂Te₃.", "With spin–orbit coupling a gap in r²SCAN+rVV10 is usually too narrow, unless the bands are inverted, so it needn't be nearer the real one than the gap without."], "structure": {"cell": {"a": 9.936, "b": 4.768, "c": 10.644, "beta": 102.82}, "sites": [["Cs", "2e", 0.1365, 0.25, 0.3887], ["Cs", "2e", 0.2892, 0.25, 0.8987], ["Pb", "2e", 0.5157, 0.25, 0.3773], ["Po", "2e", 0.6369, 0.25, 0.7976], ["Se", "2e", 0.7773, 0.25, 0.3514]], "relaxed_in": "r²SCAN+rVV10", "starting_structure": "a guess, made by putting other elements into another crystal's structure, with its cell estimated from like compounds, by learned potentials and a fit to DFT's volumes"}, "values": {"mean_charges_e": {"Cs": 0.76, "Pb": 0.51, "Po": -0.91, "Se": -1.12}, "mean_basin_volumes_Å3": {"Cs": 41.4, "Pb": 32.6, "Po": 59.6, "Se": 45.3}}, "ground_state": {"method": "r²SCAN+rVV10", "program": "our DFT code", "energy_above_hull_meV_per_atom": 12, "magnetic_order": "none"}, "notes_on_the_results": {"notes": ["The basins leave out 10% of the cell, where the density is under 0.001 electrons per bohr³."]}, "run_times": {"this_property": ["Our DFT code, r²SCAN+rVV10 single point with Bader charges (10 atoms, 80 k-points): 9 s on 16 vCPUs (AMD EPYC)."]}}